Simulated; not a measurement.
{"formula": "Nb3Fe8Ga", "space_group": "P3m1", "property": "electric field gradients and quadrupole couplings", "method": {"name": "r²SCAN", "program": "dft", "known_error": "In our tests on 74 crystals, none a known magnet or with a U, 83 quadrupole couplings lay typically 10% from the measured ones, but small ones can be far off, and in four salts with nearly degenerate d orbitals Fe's Mössbauer splittings were mostly 1.6 to 3 times too large."}, "notes": ["The gradients are for atoms at rest. Vzz is the tensor's principal value of largest size. A coupling is the size of eQVzz/h, for the isotope's tabulated quadrupole moment Q (Stone, IAEA, INDC(NDS)-0833, 2021). A site's number counts its element's sites in the structure's order.", "The gradients are those of the magnetic state, whose order, uneven filling of the orbitals or slight distortion can give a site a gradient or an asymmetry that the structure's symmetry forbids. Where it makes a site's atoms differ, the largest is given. An NQR line leaves out the hyperfine field of that order, which would split it.", "The remaining notes are on the crystal's structure and ground state.", "r²SCAN puts the magnetic metals Cr, Fe and Co too low in energy beside many of their compounds, so one that has been made can seem unstable, most of all where that element is among its competing phases.", "r²SCAN can give a metal moments that are too large, or that the real one lacks, and can choose the wrong order."], "caution": "The crystal's structure or ground state is in some doubt; see the notes after the results.", "values": {"sites": {"Nb1": {"Vzz_1e21_V_per_m2": -3.69, "asymmetry": 0.0, "isotope": "93Nb", "quadrupole_coupling_size_MHz": 28.6, "highest_NQR_line_MHz": 4.76}, "Nb2": {"Vzz_1e21_V_per_m2": 0.28, "asymmetry": 0.0, "isotope": "93Nb", "quadrupole_coupling_size_MHz": 2.19, "highest_NQR_line_MHz": 0.366}, "Nb3": {"Vzz_1e21_V_per_m2": 3.27, "asymmetry": 0.0, "isotope": "93Nb", "quadrupole_coupling_size_MHz": 25.3, "highest_NQR_line_MHz": 4.21}, "Fe1": {"Vzz_1e21_V_per_m2": -5.76, "asymmetry": 0.0}, "Fe2": {"Vzz_1e21_V_per_m2": -8.6, "asymmetry": 0.0}, "Fe3": {"Vzz_1e21_V_per_m2": -5.25, "asymmetry": 0.21}, "Fe4": {"Vzz_1e21_V_per_m2": -6.52, "asymmetry": 0.52}, "Ga": {"Vzz_1e21_V_per_m2": 0.1, "asymmetry": 0.0, "Vzz_axis": "along c (towards a neighbouring Nb)", "isotope": "69Ga", "quadrupole_coupling_size_MHz": 0.417, "highest_NQR_line_MHz": 0.209}}}, "structure": {"cell": {"a": 4.852, "c": 7.876}, "sites": [["Nb", "1a", 0, 0, 0], ["Nb", "1a", 0, 0, 0.385], ["Nb", "1b", "1/3", "2/3", 0.5092], ["Fe", "1c", "2/3", "1/3", 0.4429], ["Fe", "1c", "2/3", "1/3", 0.9426], ["Fe", "3d", 0.4972, 0.5028, 0.1933], ["Fe", "3d", 0.8347, 0.1653, 0.694], ["Ga", "1b", "1/3", "2/3", 0.8847]], "relaxed_in": "r²SCAN", "starting_structure": "a calculated one, made by putting other elements into a structure from the Materials Project or the Crystallography Open Database and relaxing it with the learned potential PET-OMat"}, "ground_state": {"method": "r²SCAN", "program": "dft", "energy_above_hull_meV_per_atom": 77, "magnetic_order": "ferrimagnetic", "kind_of_order_is_decided_in_this_method": false}, "notes_on_the_results": {"notes": ["By Löwdin's projections, Ga's p orbital along the axis of Vzz holds 0.93 electrons, and the two across it 0.94 each on average. These counts move charge from anions to cations, so they compare only between sites with like neighbours, and to about 0.03 electron. In our tests an imbalance of under 0.2 electron followed the gradient poorly.", "At Nb1, Nb2, Nb3, Fe1, Fe2, Fe3 and Fe4, a coarser mesh of k-points may change the gradient by up to a quarter, or by 0.04 × 10²¹ V/m² where it is small.", "The remaining notes are on the crystal's structure and ground state.", "Another structure of this formula, one from Alexandria in space group R3m, lies 15 meV per atom below the crystal.", "The magnetic order is undecided, since the lowest states are too close to rank with confidence."]}, "run_times": {"this_property": ["r²SCAN single point with electric field gradients, 2 runs (12 atoms, spin-polarised): 55 s (700 k-points) and 81 s (1,352 k-points) on 16 vCPUs (AMD EPYC).", "r²SCAN single point (12 atoms, 800 k-points, spin-polarised): 73 s on 16 vCPUs (AMD EPYC).", "Together these used 56 vCPU-minutes."]}}